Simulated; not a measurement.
{"what": "the F 1s, Ti 2p, Hf 4f and N 1s XPS lines at a defect", "defect": "F in place of O", "place": "1.9 Å from the electrode's outer plane at interface 1", "stack": "amorphous HfO₂ between TiN(001) electrodes with 5.2 more O per nm²", "series": ["XPS lines: Impurities in place of O at interface 1, in a stack of amorphous HfO₂ between TiN(001) electrodes with 5.2 more O per nm², by the element", "XPS lines: F in place of O at the interface, for amorphous HfO₂ between electrodes, by the electrode"], "model": "The clean cell has 301 atoms and an area of 116 Å², with sides of 10.8 and 10.8 Å. It repeats the electrode and the oxide with no vacuum, so it's a shorted capacitor with two interfaces, whose outer planes of metal are 20.0 Å apart. The electrode is 5 atomic planes of rock-salt TiN(001). It has r²SCAN's lattice. The oxide has 6 O atoms beyond its formula for each interface. So thin a glass lies partly in layers along the electrodes. In r²SCAN this glass's bands lie about 0.3 eV higher in its middle than near its faces, which a charged defect feels. The learned potential PET-MAD melted the oxide and cooled it over 19 ps to its bulk's density, with springs that kept the electrode whole and the layers from mixing. r²SCAN took the lowest of 3 such stacks, tried 14 local disturbances on it (none of the last round lowered it by over 0.06 eV), and relaxed its atoms and period. It is one model, and a real interface has many structures. A barrier comes from a straight line through the oxide's inner potentials, extended towards the metal, though in a glass they can bend. ", "method": "XPS binding energies by ΔSCF in VASP 6.6.1, with plane waves to 420 eV and PAW potentials, in the meta-GGA r²SCAN, the meta-GGA LAK and the GGA PBEsol, each self-consistent. A binding energy is the total energy with one core electron taken from one atom, less the ground state's, with the atoms held. The valence electrons relax about the hole. The hole is spherical and has no spin, and the other core electrons are frozen, so there are no multiplets, spin–orbit splittings, satellites or widths. The structures were relaxed beforehand in our DFT code's r²SCAN. The runs have the one k-point (¼, ¼, 0), 0.2 eV of Gaussian smearing and no spin. The electron goes to the Fermi level, so the cell stays neutral. The hole's periodic images are removed by this study's own model of a Gaussian charge between grounded plates, with the oxide's calculated optical permittivity. The metal's electrons screen the hole, partly on its own atom, whose gain is counted in the bands within about 1 eV of the Fermi level. Holes are made only in the metal and within about 5.5 Å of it, since in so small a cell a further one and its images can pull the oxide's conduction band down to the Fermi level. The defect has the lowest form that a search found near its site, from starts that were built by rule or proposed by learned potentials. It's named as it was built, and its bonds show what it became. Only a few of the added and near atoms have a hole. Most near ones were picked for a bond to an added atom or for the largest change of their potential in our DFT code, so they aren't typical. The Fermi level sets its charge. Its own images are removed by that model too, with the static permittivity and a charge that is fitted to the far atoms' levels. The PAW files are F, Hf_sv_GW, N, O and Ti_sv. Where mixing didn't settle, a run went on by direct minimisation, and any error from FEXCP is that first try's.", "known_errors": "Against measurements, this study's HSE06 values (r²SCAN's at metals) were off on average by 0.32 eV (28.4%) in 55 shifts of atoms at interfaces or defects (with the right sign in 50 of the 51 of 0.3 eV or more), 0.33 eV (12.1%) in 16 shifts between layers (with the right sign in 16 of the 16 of 0.3 eV or more) and 0.42 eV (42% of a typical shift of 1 eV) in 38 lines counted from another element's or from a metal's Fermi level. Our marks are 25% with nine right signs in ten for each of the first two groups, and 0.5 eV for the third. By those, the first misses. Without GeO₂'s values, whose miss led us to change Ge's PAW file, the first group was 0.29 eV (26.6%) off, and the first misses. 49 more measured values have no calculated one. A measured peak's assignment to a bonding is itself often inferred, and some were measured on another shell, as Ga's and Ge's 3d. As a test of the frozen core, HSE06's shifts between gas molecules were set against all-electron ΔSCF in PySCF: F 1s was, on average over 9 shifts, 0.05 eV (3%) off, mostly too large; Ti 2p was, in one shift, 0.29 eV (7%) too large; Hf 4f was, on average over 3 shifts, 0.29 eV (21%) too large; N 1s was, on average over 5 shifts, 0.07 eV (2%) off. The oxide's binding energies include this model's interface dipole, and are probably too high: against 18 measurements, such stacks' barriers for electrons in our DFT code's HSE06 were 0.8 eV off on average (25%) with oxidised interfaces and 1.3 eV (42%) with stoichiometric ones, mostly too low. In r²SCAN, in two stacks on Ru, a 4 × 4 mesh of k-points lowered the metal's line by 0.12 to 0.13 eV, which can be most of a metal atom's shift, and six of the oxide's by up to 0.06 eV (6% of a shift of 1 eV). In four stacks, twice the area moved eight of the oxide's lines by −0.07 to +0.12 eV. It raised most those whose hole draws part of an electron into the oxide, as happens where the barrier is low. ", "notes": ["In r²SCAN this glass's bands lie about 0.3 eV higher in its middle than near its faces, which a charged defect feels. ", "A hole within 3.5 Å of the metal can take much of an electron from it. Its value is then that of this well-screened state, which lies up to about 1 eV under the poorly screened one, may hold only part of the line's intensity, and doesn't count in a mean line. That is so in r²SCAN and LAK for Hf199 with the defect."], "conventions": "A shift is positive where the binding energy is higher, and counts from a layer's mean line in the clean stack: Ti 2p and N 1s from that of the electrode and Hf 4f from that of the amorphous HfO₂. A mean line is that of the layer's regular inner atoms, with their mean initial state and the mean screening of up to three of them. In the oxide they are those 3 to 5.5 Å from the metal, which screens them more than it would a thick film, and so unevenly that this zero is uncertain by a few tenths of an eV. A shift's initial-state part is that of the core's Kohn–Sham level in the ground state, and its final-state part is the rest, which comes from how the hole is screened. Each binding energy is calculated as a difference from the same line in a gas, and put on an absolute scale by the measured F 1s at 694.23 eV in HF (as given in Huang, J. Chem. Theory Comput., 20, 7990, 2024), Ti 2p₃/₂ at 465.4 eV in TiCl₄ (as given in Kahk, Faraday Discuss., 236, 364, 2022) and N 1s at 405.56 eV in NH₃ (as given in Huang, J. Chem. Theory Comput., 20, 7990, 2024). A shift uses no measured value. Bader charges are our DFT code's, in r²SCAN, without the hole. Atoms keep their numbers in the clean stack. A depth counts from the plane that divides two layers, which an interface's own atoms can lie on either side of. Added atoms follow the last. A change is an atom's binding energy with the defect, less its own in the clean stack. Places in Å count from the defect's centre, with z across the layers.", "mean_lines_of_the_clean_stack": [{"line": "Ti 2p", "layer": "electrode", "inner_atoms": 13, "of_which_a_hole_counts_in_the_mean": 1, "shift_eV": "the zero", "Ti 2p₃/₂ binding energy from the Fermi level, eV": {"r²SCAN": 455.06, "LAK": 454.93, "PBEsol": 455.51}, "standard_deviation_of_their_initial_state_shifts_in_PBEsol_eV": 0.03}, {"line": "N 1s", "layer": "electrode", "inner_atoms": 13, "of_which_a_hole_counts_in_the_mean": 1, "shift_eV": "the zero", "N 1s binding energy from the Fermi level, eV": {"r²SCAN": 397.29, "LAK": 397.24, "PBEsol": 397.5}, "standard_deviation_of_their_initial_state_shifts_in_PBEsol_eV": 0.02}, {"line": "Hf 4f", "layer": "amorphous HfO₂", "inner_atoms": 15, "of_which_a_hole_counts_in_the_mean": 3, "shift_eV": "the zero", "Hf 4f binding energy from the Fermi level, less that of gaseous HfF₄ from the vacuum, eV": {"r²SCAN": -8.79, "LAK": -8.65, "PBEsol": -8.79}, "standard_deviation_of_their_initial_state_shifts_in_PBEsol_eV": 0.24, "part of the line that is screening by the other layers, in the continuum model, eV": -0.33}], "the_same_atoms_in_the_clean_stack": [{"atom": "Ti129", "place": "0.4 Å outside the electrode's outer plane at interface 1", "bonds_angstrom": {"O287": 1.729, "N122": 2.109, "N111": 2.136, "N121": 2.161, "N127": 2.252, "N99": 2.579}, "bader_charge": 2.05, "Ti 2p shift, eV": {"r²SCAN": 0.86, "LAK": 0.9, "PBEsol": 0.73}, "parts_of_PBEsol's_shift_eV": {"initial_state": 0.23, "final_state": 0.5}, "Ti 2p₃/₂ binding energy from the Fermi level, eV": {"r²SCAN": 455.92, "LAK": 455.83, "PBEsol": 456.23}}, {"atom": "Hf199", "place": "3.3 Å into the amorphous HfO₂ from the electrode's outer plane at interface 1", "bonds_angstrom": {"O209": 2.072, "O145": 2.215, "O287": 2.224, "O293": 2.229, "O236": 2.243, "O265": 2.248, "O294": 2.328, "O188": 2.416}, "bader_charge": 2.76, "Hf 4f shift, eV": {"r²SCAN": 0.61, "LAK": 0.61, "PBEsol": 0.57}, "parts_of_PBEsol's_shift_eV": {"initial_state": 0.76, "final_state": -0.19}, "Hf 4f binding energy from the Fermi level, less that of gaseous HfF₄ from the vacuum, eV": {"r²SCAN": -8.18, "LAK": -8.04, "PBEsol": -8.22}, "its_gain_of_electrons_with_the_hole_in_r²SCAN": 0.27}, {"atom": "N127", "place": "in the electrode's outer plane at interface 1", "bonds_angstrom": {"Ti130": 2.042, "Ti128": 2.069, "Ti104": 2.101, "Ti119": 2.171, "Ti129": 2.252}, "bader_charge": -1.7, "N 1s shift, eV": {"r²SCAN": -0.78, "LAK": -0.82, "PBEsol": -0.75}, "parts_of_PBEsol's_shift_eV": {"initial_state": -0.64, "final_state": -0.11}, "N 1s binding energy from the Fermi level, eV": {"r²SCAN": 396.51, "LAK": 396.42, "PBEsol": 396.75}}], "with_the_defect": [{"place": "1.9 Å into the amorphous HfO₂ from the electrode's outer plane at interface 1", "new_bonds_angstrom": {"Ti129–F302": 1.92, "Hf199–F302": 2.61}, "atoms_with_a_hole": [{"atom": "F302", "which": "added", "place": "1.9 Å into the amorphous HfO₂ from the electrode's outer plane at interface 1", "bonds_angstrom": {"Ti129": 1.918, "Hf199": 2.606}, "bond_angles_degrees": [129], "bader_charge": -0.75, "F 1s binding energy from the Fermi level, eV": {"r²SCAN": 684.06, "LAK": 684.25, "PBEsol": 683.96}, "its_gain_of_electrons_with_the_hole_in_r²SCAN": 0.0}, {"atom": "Ti129", "which": "bonded to the added F", "place": "in the electrode's outer plane at interface 1", "bonds_angstrom": {"F302": 1.918, "N111": 2.077, "N122": 2.114, "N121": 2.133, "N127": 2.145, "N99": 2.173}, "bader_charge": 2.06, "Ti 2p shift, eV": {"r²SCAN": 0.92, "LAK": 0.96, "PBEsol": 0.78}, "parts_of_PBEsol's_shift_eV": {"initial_state": 0.78, "final_state": 0.0}, "Ti 2p₃/₂ binding energy from the Fermi level, eV": {"r²SCAN": 455.97, "LAK": 455.89, "PBEsol": 456.28}, "change_eV": {"r²SCAN": 0.05, "LAK": 0.06, "PBEsol": 0.05}, "parts_of_PBEsol's_change_eV": {"initial_state": 0.55, "final_state": -0.5}}, {"atom": "Hf199", "which": "bonded to the added F", "place": "3.4 Å into the amorphous HfO₂ from the electrode's outer plane at interface 1", "bonds_angstrom": {"O209": 2.066, "O236": 2.119, "O293": 2.174, "O265": 2.224, "O145": 2.226, "O294": 2.281, "O188": 2.376, "F302": 2.606}, "bader_charge": 2.76, "Hf 4f shift, eV": {"r²SCAN": 0.68, "LAK": 0.68, "PBEsol": 0.66}, "parts_of_PBEsol's_shift_eV": {"initial_state": 0.88, "final_state": -0.22}, "Hf 4f binding energy from the Fermi level, less that of gaseous HfF₄ from the vacuum, eV": {"r²SCAN": -8.11, "LAK": -7.97, "PBEsol": -8.13}, "its_gain_of_electrons_with_the_hole_in_r²SCAN": 0.36, "change_eV": {"r²SCAN": 0.08, "LAK": 0.06, "PBEsol": 0.08}, "parts_of_PBEsol's_change_eV": {"initial_state": 0.12, "final_state": -0.04}}, {"atom": "N127", "which": "3.1 Å from the defect's centre", "place": "in the electrode's outer plane at interface 1", "bonds_angstrom": {"Ti130": 2.063, "Ti128": 2.081, "Ti104": 2.097, "Ti119": 2.144, "Ti129": 2.145}, "bader_charge": -1.7, "N 1s shift, eV": {"r²SCAN": -0.66, "LAK": -0.69, "PBEsol": -0.63}, "parts_of_PBEsol's_shift_eV": {"initial_state": -0.53, "final_state": -0.1}, "N 1s binding energy from the Fermi level, eV": {"r²SCAN": 396.63, "LAK": 396.55, "PBEsol": 396.87}, "change_eV": {"r²SCAN": 0.12, "LAK": 0.12, "PBEsol": 0.12}, "parts_of_PBEsol's_change_eV": {"initial_state": 0.12, "final_state": 0.0}}], "near_atoms_angstrom": {"F302": [0.0, 0.0, 0.0], "Ti129": [0.05, -0.19, -1.91], "Hf199": [-0.5, 2.12, 1.44], "O294": [-2.24, 1.43, 0.13], "O188": [1.42, 2.37, 0.06], "N122": [-0.36, 1.88, -2.08], "N121": [2.14, 0.2, -2.01], "N111": [-1.98, -0.6, -2.1], "O212": [0.35, -1.77, 2.38], "N127": [0.47, -2.29, -2.08], "O192": [2.21, -2.27, 0.02], "O209": [-1.64, 0.84, 2.59], "O220": [-1.52, -2.84, -0.09], "O145": [0.78, 1.16, 2.99], "Ti125": [1.71, 2.25, -1.73], "Ti116": [-2.39, 1.49, -1.75], "Hf164": [0.21, -3.19, 1.0]}, "PBEsol's initial-state changes of the near atoms' lines, with no hole, eV": {"Ti129 2p": 0.55, "Hf199 4f": 0.12, "O294 1s": 0.1, "O188 1s": 0.12, "N122 1s": 0.11, "N121 1s": 0.09, "N111 1s": 0.11, "O212 1s": 0.02, "N127 1s": 0.12, "O192 1s": 0.04, "O209 1s": 0.06, "O220 1s": 0.03, "O145 1s": 0.04, "Ti125 2p": 0.11, "Ti116 2p": 0.07, "Hf164 4f": 0.05}}], "agreement_of_the_functionals_on_the_changes": {"margin": 0.1, "all methods": {"on_each_atom's_sign": {"agree": 1, "disagree": 0, "too_close_to_tell": 2}, "on_each_pair's_order": {"agree": 0, "disagree": 0, "too_close_to_tell": 3}}, "LAK against r²SCAN": {"on_each_atom's_sign": {"agree": 1, "disagree": 0, "too_close_to_tell": 2}, "on_each_pair's_order": {"agree": 0, "disagree": 0, "too_close_to_tell": 3}, "mean_difference": -0.00333, "mean_absolute_difference_as_percent_of_the_mean_size": null, "mean_absolute_difference_in_changes_between_atoms_as_percent_of_their_mean_size": null}, "PBEsol against r²SCAN": {"on_each_atom's_sign": {"agree": 1, "disagree": 0, "too_close_to_tell": 2}, "on_each_pair's_order": {"agree": 0, "disagree": 0, "too_close_to_tell": 3}, "mean_difference": 0.0, "mean_absolute_difference_as_percent_of_the_mean_size": null, "mean_absolute_difference_in_changes_between_atoms_as_percent_of_their_mean_size": null}}, "median minutes for one hole on 32 CPUs, with each functional starting from the last one's orbitals": {"PBEsol": 14.4, "r²SCAN": 14.3, "LAK": 12.6}, "run_times": ["single points of the ground state in VASP, in PBEsol, then r²SCAN, then LAK, 2 runs (301 atoms): 2,136 to 3,814 s each on 32 vCPUs (AMD EPYC).", "single points with a core hole in VASP, in PBEsol, then r²SCAN, then LAK, 12 runs (301 atoms): 1,433 to 3,103 s each on 32 vCPUs (AMD EPYC, Intel Xeon)."]}